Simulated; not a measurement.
{"formula": "Cr(NH3)4(OH)Cl2·2H2O", "space_group": "P-1", "property": "band gap", "method": {"name": "HSE06, without phonons or spin–orbit coupling", "program": "dft", "known_error": "In our tests on 44 magnetic insulators of 3d metals, HSE06 missed the measured gap, mostly an edge of absorption, by 0.7 eV on average, and was usually too wide."}, "notes": ["The least direct gap is taken within one spin.", "Excitations within a partly filled d shell can absorb light far below this gap.", "Coordinates of k are in the reciprocal axes of the conventional cell.", "The remaining notes are on the crystal's structure and ground state.", "r²SCAN+U+rVV10 can choose the wrong magnetic order, or give one to a crystal that really has none."], "caution": "The crystal's structure or ground state is in some doubt; see the notes after the results.", "values": {"band_gap_eV": 5.58, "gap_type": "indirect", "valence_top_at": "Γ", "conduction_bottom_at": "zone-boundary point k = (0.5, −0.5, 0)", "least_direct_gap_eV": 5.62, "least_direct_gap_at": "Γ", "sizes_of_the_largest_moments_within_atomic_spheres_μB": {"Cr": 2.48}}, "structure": {"cell": {"a": 6.538, "b": 7.72, "c": 10.106, "alpha": 91.86, "beta": 107.67, "gamma": 104.9}, "sites": [["N", "2i", 0.0573, 0.2692, 0.347], ["N", "2i", 0.0932, 0.29, 0.6806], ["N", "2i", 0.2179, -0.0006, 0.2453], ["N", "2i", 0.2789, 0.035, 0.8365], ["H", "2i", 0.0263, 0.6628, 0.3869], ["H", "2i", 0.0652, 0.681, 0.637], ["H", "2i", 0.0666, 0.3003, 0.251], ["H", "2i", 0.1029, 0.3333, 0.7796], ["H", "2i", 0.1726, 0.0456, 0.1504], ["H", "2i", 0.2068, 0.3379, 0.4187], ["H", "2i", 0.2544, 0.1, 0.9177], ["H", "2i", 0.2437, 0.3537, 0.6699], ["H", "2i", 0.2648, 0.5979, 0.9524], ["H", "2i", 0.2537, 0.8796, 0.2319], ["H", "2i", 0.2832, 0.9172, 0.5444], ["H", "2i", 0.3091, 0.9155, 0.8659], ["H", "2i", 0.311, 0.563, 0.1946], ["H", "2i", 0.3623, 0.0932, 0.3047], ["H", "2i", 0.4027, 0.6635, 0.3471], ["H", "2i", 0.4181, 0.1179, 0.8222], ["H", "2i", 0.4754, 0.6576, 0.9063], ["Cr", "2i", 0.0164, 0.0092, 0.6525], ["O", "2i", 0.2097, 0.0135, 0.5342], ["O", "2i", 0.3316, 0.6795, 0.8962], ["O", "2i", 0.3908, 0.6802, 0.2498], ["Cl", "2i", 0.1514, 0.3188, 0.0356], ["Cl", "2i", 0.3669, 0.6592, 0.5575]], "relaxed_in": "r²SCAN+U+rVV10 (U = 1 eV on Cr)", "starting_structure": "a calculated one from the Materials Project"}, "ground_state": {"method": "r²SCAN+U+rVV10", "program": "dft", "energy_above_hull_meV_per_atom": 6, "band_gap_eV": 4.09, "magnetic_order": "ferromagnetic", "kind_of_order_is_decided_in_this_method": false}, "notes_on_the_results": {"notes": ["Both edges belong to the majority spin.", "The remaining notes are on the crystal's structure and ground state.", "The magnetic order is undecided, since the lowest states are too close to rank with confidence."]}, "run_times": {"this_property": ["HSE06 single point with band energies (54 atoms, 12 k-points, bands at 8 k-points, spin-polarised): 60 s on 16 vCPUs (AMD EPYC)."]}}